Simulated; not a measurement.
{"formula": "Cu2TeS3", "space_group": "Cc", "property": "Bader charges", "method": {"name": "r²SCAN, with Bader's analysis of the density", "program": "our DFT code", "known_error": "In our tests on over 100 crystals, our DFT code's and VASP's mean charges of an element differed by 0.01 e in the median, and by about 0.3 e at most, in perchlorates, where our DFT code's match a calculation with all the electrons."}, "notes": ["A Bader charge is not an oxidation state: in a salt it's usually smaller, and in an alloy it also counts how the atoms share the space.", "Our own script averages the atoms' charges, and gives any maximum of the density on a bond between two like atoms of a non-metal or metalloid to those atoms.", "The values leave out spin–orbit coupling.", "The remaining notes are on the crystal's structure and ground state.", "r²SCAN puts Cu's and Ag's filled d levels too high, so such a compound's gap is typically 0.6 to 1.1 eV too narrow, and can close."], "structure": {"cell": {"a": 6.412, "b": 10.98, "c": 7.232, "beta": 108.11}, "sites": [["Cu", "4a", 0, 0.0588, 0], ["Cu", "4a", 0.0409, 0.2603, 0.5118], ["Te", "4a", 0.0145, 0.3691, 0.975], ["S", "4a", 0.3651, 0.058, 0.04], ["S", "4a", 0.4012, 0.3977, 0.1589], ["S", "4a", 0.4087, 0.281, 0.6783]], "relaxed_in": "r²SCAN", "starting_structure": "a calculated one from the Alexandria database"}, "values": {"mean_charges_e": {"Cu": 0.56, "Te": 1.1, "S": -0.74}, "mean_basin_volumes_Å3": {"Cu": 13.7, "Te": 23.6, "S": 23.3}}, "ground_state": {"method": "r²SCAN", "program": "our DFT code", "energy_above_hull_meV_per_atom": 57, "magnetic_order": "none"}, "run_times": {"this_property": ["Our DFT code, r²SCAN single point with Bader charges (12 atoms, 180 k-points): 50 s on 4 vCPUs (AMD EPYC)."]}}